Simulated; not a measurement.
{"formula": "Hf2RuPd", "space_group": "Fm-3m", "property": "relaxed structure and formation energy", "method": {"name": "r²SCAN", "program": "dft", "known_error": "On alloys and other crystals with few anions or none in our tests, it missed measured formation enthalpies by 0.05 eV per atom and volumes by 1.5% on average. Its competing phases and elements may have used any of our builds. Put on one zero, their energies agreed within 0.13 meV per atom in nine of ten, but about one magnetic run in fifty ended in another state."}, "notes": ["A learned potential took the relaxation's first steps, and DFT finished it. No distortion of lower symmetry was looked for, except any that an order of spins or orbitals brings, so the crystal may be unstable against one.", "The values with spin–orbit coupling rest on a further run, with no atom moved. All the others leave it out.", "The hull is built from a list of measured and predicted phases of these elements, in the same method. Most of those were relaxed by a learned potential and then loosely by DFT, which in a few left the potential's cell as it was.", "In our tests the cohesive energies of 22 transition metals missed by 0.4 eV per atom on average, and a compound carries its elements' errors in proportion.", "The states at the Fermi level are averaged over about 0.1 eV.", "The formation energy is relative to hcp Hf, hcp Ru and fcc Pd (ferromagnetic in r²SCAN, unlike the real metal; the moments lower that metal by about 10 meV per Pd atom).", "Our list of phases has no other structure of this formula, so none was compared."], "structure": {"cell": {"a": 6.541}, "sites": [["Hf", "8c", 0.25, 0.25, 0.25], ["Ru", "4a", 0, 0, 0], ["Pd", "4b", 0.5, 0.5, 0.5]], "relaxed_in": "r²SCAN", "before_relaxation": {"source": "a calculated one from the Alexandria database", "space_group": "Fm-3m", "cell": {"a": 6.568}, "sites": [["Hf", "8c", 0.25, 0.25, 0.25], ["Ru", "4a", 0, 0, 0], ["Pd", "4b", 0.5, 0.5, 0.5]]}}, "values": {"formation_energy_eV_per_atom": -0.685, "energy_above_hull_meV_per_atom": 89, "cohesive_energy_eV_per_atom": 6.46, "band_gap_eV": 0.0, "states_at_fermi_level_per_eV_per_atom": 0.71, "unenhanced_sommerfeld_coefficient_mJ_per_K2_per_mol_of_atoms": 1.67, "density_g_per_cm3": 13.4, "volume_Å3_per_atom": 17.49, "magnetic_order": "none", "formation_energy_with_spin_orbit_eV_per_atom": -0.691, "band_gap_with_spin_orbit_eV": 0.0, "states_at_fermi_level_with_spin_orbit_per_eV_per_atom": 0.73, "dimensions_of_bonding": 3, "is_polar": false, "nearest_neighbours_Å": {"Hf–Pd": 2.83, "Hf–Ru": 2.83}, "neighbours": {"Hf": "4 Pd at 2.83 Å, 4 Ru at 2.83 Å and 6 Hf at 3.27 Å", "Ru": "8 Hf at 2.83 Å and 6 Pd at 3.27 Å", "Pd": "8 Hf at 2.83 Å and 6 Ru at 3.27 Å"}, "lowest_mixture_of_other_formulas": [{"formula": "HfPd", "space_group": "Cmcm", "share_of_atoms": 0.5, "formation_energy_eV_per_atom": -0.684, "structure_is_from": "the Materials Project"}, {"formula": "HfRu", "space_group": "Pm-3m", "share_of_atoms": 0.5, "formation_energy_eV_per_atom": -0.864, "structure_is_from": "the Materials Project"}], "energy_above_that_mixture_meV_per_atom": 89}, "notes_on_the_results": {"notes": ["The relaxed crystal is itself among the listed phases, one built by analogy.", "No lower state came from starting with parallel or opposed spins."]}, "run_times": {"relaxation_and_ground_state": ["The learned potential PET-MAD, first guess at the structure, which DFT may not use (4 atoms): 19 s on 4 vCPUs (Intel Xeon).", "r²SCAN single point, 7 runs: from 4 s (4 atoms, 8×8×8 k-mesh, light settings) to 33 s (8 atoms, 256 k-points, spin-polarised, light settings) on 4 vCPUs (Intel Xeon), summing to 84 s.", "r²SCAN relaxation, 2 runs (4 atoms): 12 s (8×8×8 k-mesh, 5 steps) and 25 s (15×15×15 k-mesh, 4 steps) on 4 vCPUs (Intel Xeon).", "r²SCAN single point with band energies (4 atoms, 9×9×9 k-mesh, bands at 108 k-points): 18 s on 4 vCPUs (Intel Xeon).", "r²SCAN single point with density of states (4 atoms, 2,000 k-points): 21 s on 4 vCPUs (Intel Xeon).", "r²SCAN+SOC single point with density of states (4 atoms, 2,000 k-points): 13 s on 16 vCPUs (Intel Xeon).", "Together these used 15 vCPU-minutes."]}}